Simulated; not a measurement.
{"formula": "TlSrMoF6", "space_group": "P-31c", "property": "electric field gradients and quadrupole couplings", "method": {"name": "r²SCAN+U (U = 2.7 eV on Mo)", "program": "dft", "known_error": "In our tests on 74 crystals, none a known magnet or with a U, 83 quadrupole couplings lay typically 10% from the measured ones, but small ones can be far off, and in four salts with nearly degenerate d orbitals Fe's Mössbauer splittings were mostly 1.6 to 3 times too large."}, "notes": ["The gradients are for atoms at rest. Vzz is the tensor's principal value of largest size. A coupling is the size of eQVzz/h, for the isotope's tabulated quadrupole moment Q (Stone, IAEA, INDC(NDS)-0833, 2021).", "Spin–orbit coupling is left out, which can move the gradients at and beside Tl. In our tests it moved some heavy elements' by next to nothing, and Bi's in Bi₂Se₃ by over half.", "We haven't compared a gradient at Tl with measurement, so the known error doesn't cover it.", "The gradients are those of the magnetic state, whose order, uneven filling of the orbitals or slight distortion can give a site a gradient or an asymmetry that the structure's symmetry forbids. Where it makes a site's atoms differ, the largest is given. An NQR line leaves out the hyperfine field of that order, which would split it.", "The remaining notes are on the crystal's structure and ground state.", "The gap in r²SCAN+U may be too narrow, but a U on Mo or W can also open a gap in a crystal that is really a metal.", "r²SCAN+U can choose the wrong magnetic order, or give one to a crystal that really has none."], "caution": "The crystal's structure or ground state is in some doubt; see the notes after the results.", "values": {"sites": {"Tl": {"Vzz_1e21_V_per_m2": 1.34, "asymmetry": 0.0}, "Sr": {"Vzz_1e21_V_per_m2": 8.02, "asymmetry": 0.0, "isotope": "87Sr", "quadrupole_coupling_size_MHz": 59.1, "highest_NQR_line_MHz": 9.85}, "Mo": {"Vzz_1e21_V_per_m2": 2.12, "asymmetry": 0.0, "Vzz_axis": "along c", "isotope": "95Mo", "quadrupole_coupling_size_MHz": 1.13, "highest_NQR_line_MHz": 0.339}, "F": {"Vzz_1e21_V_per_m2": 6.98, "asymmetry": 0.25}}}, "structure": {"cell": {"a": 6.209, "c": 10.471}, "sites": [["Tl", "2b", 0, 0, 0], ["Sr", "2c", "1/3", "2/3", 0.25], ["Mo", "2d", "2/3", "1/3", 0.25], ["F", "12i", 0.0422, 0.3916, 0.6453]], "relaxed_in": "r²SCAN+U (U = 2.7 eV on Mo)", "starting_structure": "a calculated one from the Alexandria database"}, "ground_state": {"method": "r²SCAN+U", "program": "dft", "energy_above_hull_meV_per_atom": 66, "magnetic_order": "ferromagnetic", "kind_of_order_is_decided_in_this_method": false}, "notes_on_the_results": {"notes": ["By Löwdin's projections, Mo's d orbitals hold 4.09 electrons, and dxy + dx²−y² − (dxz + dyz)/2 − dz² is −0.07, with z along the axis of Vzz. These counts move charge from anions to cations, so they compare only between sites with like neighbours, and to about 0.03 electron. A positive imbalance makes Vzz more positive, but uneven p orbitals, which aren't counted, often outweigh it.", "The remaining notes are on the crystal's structure and ground state.", "The magnetic order is undecided, since the lowest states are too close to rank with confidence.", "The gap depends on the order: in r²SCAN+U and on the same k-points, another state, with opposed spins and no net moment, has a gap that is 0.16 eV wider."]}, "run_times": {"this_property": ["r²SCAN+U single point with electric field gradients (18 atoms, 144 k-points, spin-polarised): 18 s on 16 vCPUs (Intel Xeon).", "r²SCAN+U single point (18 atoms, 144 k-points, spin-polarised): 28 s on 16 vCPUs (Intel Xeon).", "Together these used 12 vCPU-minutes."]}}